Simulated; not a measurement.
{"formula": "Y5Ge3S", "space_group": "P6_3/mcm", "property": "relaxed structure and formation energy", "method": {"name": "r²SCAN", "program": "dft", "known_error": "On alloys and other crystals with few anions or none in our tests, it missed measured formation enthalpies by 0.05 eV per atom and volumes by 1.5% on average. Its competing phases and elements may have used any of our builds. Put on one zero, their energies agreed within 0.13 meV per atom in nine of ten, but about one magnetic run in fifty ended in another state."}, "notes": ["The hull is built from a list of measured and predicted phases of these elements, in the same method. Most of those were relaxed by a learned potential and then loosely by DFT, which in a few left the potential's cell as it was.", "In our tests the cohesive energies of 22 transition metals missed by 0.4 eV per atom on average, and a compound carries its elements' errors in proportion.", "The states at the Fermi level are averaged over about 0.1 eV.", "A label such as Y1 counts that element's sites, in the structure's order.", "The formation energy is relative to hcp Y (ferromagnetic in r²SCAN, unlike the real metal; the moments lower that metal by about 40 meV per Y atom), diamond Ge and orthorhombic S₈.", "Our list of phases has no other structure of this formula, so none was compared."], "caution": "Some of these results are doubtful; see the notes after them.", "values": {"formation_energy_eV_per_atom": -1.29, "energy_above_hull_meV_per_atom": 21, "cohesive_energy_eV_per_atom": 5.2, "band_gap_eV": 0.0, "states_at_fermi_level_per_eV_per_atom": 0.44, "unenhanced_sommerfeld_coefficient_mJ_per_K2_per_mol_of_atoms": 1.04, "density_g_per_cm3": 5.45, "volume_Å3_per_atom": 23.51, "magnetic_order": "ferromagnetic", "kind_of_order_is_decided_in_this_method": false, "net_moment_μB_per_formula_unit": 0.77, "dimensions_of_bonding": 3, "is_polar": false, "nearest_neighbours_Å": {"Y–S": 2.72, "Y–Ge": 3.0}, "neighbours": {"Y1": "6 Ge at 3.11 Å and 8 Y (2 at 3.30 and 6 at 3.67 Å)", "Y2": "2 S at 2.72 Å (75° apart), 5 Ge (2 at 3.00, 1 at 3.02 and 2 at 3.53 Å) and 6 Y (4 at 3.67 and 2 at 3.75 Å)", "Ge": "9 Y (7 at 3.00 to 3.11 and 2 at 3.53 Å)", "S": "6 Y at 2.72 Å [SY₆ octahedron]"}, "shortest_distances_of_other_pairs_Å": {"Ge–Ge": 3.74}, "lowest_mixture_of_other_formulas": [{"formula": "Y4Ge3", "space_group": "I-43d", "share_of_atoms": 0.518, "formation_energy_eV_per_atom": -1.013, "structure_is_by_analogy": true}, {"formula": "Y3GeS2", "space_group": "Immm", "share_of_atoms": 0.333, "formation_energy_eV_per_atom": -1.944, "structure_is_by_analogy": true}, {"formula": "Y5Ge3", "space_group": "P6_3/mcm", "share_of_atoms": 0.148, "formation_energy_eV_per_atom": -0.927, "structure_is_from": "the Materials Project"}], "energy_above_that_mixture_meV_per_atom": 21}, "structure": {"cell": {"a": 8.603, "c": 6.602}, "sites": [["Y", "4d", "1/3", "2/3", 0], ["Y", "6g", 0.2517, 0, 0.25], ["Ge", "6g", 0.6027, 0, 0.25], ["S", "2b", 0, 0, 0]], "relaxed_in": "r²SCAN", "before_relaxation": {"source": "a guess, made by putting other elements into a known structure and scaling its cell", "space_group": "P6_3/mcm", "cell": {"a": 8.644, "c": 6.486}, "sites": [["Y", "4d", "1/3", "2/3", 0], ["Y", "6g", 0.2291, 0, 0.25], ["Ge", "6g", 0.6022, 0, 0.25], ["S", "2b", 0, 0, 0]]}}, "notes_on_the_results": {"notes": ["DFT reaches this structure both by itself and after a learned potential has taken the relaxation's first steps. No distortion of lower symmetry was looked for, except any that an order of spins or orbitals brings, so the crystal may be unstable against one.", "The magnetic order is undecided, since the lowest states are too close to rank with confidence. DFT often gives a metal weak moments that the real one lacks, so this one's may not be real."]}, "run_times": {"relaxation_and_ground_state": ["The learned potential PET-MAD, first guess at the structure, which DFT may not use (18 atoms): 13 s on 4 vCPUs (AMD EPYC).", "r²SCAN single point, 7 runs (18 atoms): from 19 s (96 k-points, light settings) to 3.4 min (96 k-points, spin-polarised, light settings) on 4 vCPUs, summing to 8.4 min.", "r²SCAN single point, 5 runs: from 8 s (18 atoms, 288 k-points) to 1.9 min (18 atoms, 288 k-points, spin-polarised) on 16 vCPUs, summing to 4.8 min.", "r²SCAN relaxation, 3 runs (18 atoms): from 8 s (80 k-points, 5 steps) to 16 s (150 k-points, spin-polarised, 5 steps) on 16 vCPUs, summing to 37 s.", "r²SCAN single point with band energies (18 atoms, 288 k-points, bands at 68 k-points, spin-polarised): 85 s on 16 vCPUs (Intel Xeon).", "Together these used 2.4 vCPU-hours."]}}